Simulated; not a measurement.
{"formula": "Y2(SeO4)3", "space_group": "R-3c", "property": "large polarons", "method": {"name": "r²SCAN, by Fröhlich's model and Feynman's solution of it, from the band masses, the Born charges and the vibrations at Γ", "program": "dft", "known_error": "In our tests on six simple semiconductors and halides, the electrons' coupling lay within 20% of the value that follows from measurements in five (listed by Devreese, arXiv:cond-mat/0004497) and was half of it in CuCl (whose measured phonon we took from memory), and holes, edges of d or f bands and compounds of Pb, Bi or Po weren't tested."}, "notes": ["Spin–orbit coupling is left out. Where an edge is made of the levels of Se, other than s levels, it can change that carrier's mass severalfold, and the other values change with the mass.", "Masses are in electron masses, at the polar phonons' energy from each band edge, and α is the Fröhlich coupling. The model leaves out short-range forces, which can trap a carrier whatever its α.", "The remaining notes are on the crystal's structure and ground state.", "The gap in r²SCAN is typically 20 to 30% too narrow, by our tests."], "caution": "Some of these results are doubtful; see the notes after them.", "structure": {"cell": {"a": 9.534, "c": 25.081}, "sites": [["Y", "12c", 0, 0, 0.1453], ["Se", "18e", 0.2834, 0, 0.25], ["O", "36f", 0.0415, 0.2068, 0.1981], ["O", "36f", 0.0302, 0.2062, 0.9046]], "relaxed_in": "r²SCAN", "starting_structure": "a guess, made by putting other elements into another crystal's structure, and relaxing or resizing it with learned potentials"}, "values": {"electron_frohlich_coupling": null, "electron_polaron_binding_meV": null, "electron_polaron_mass_m_e": null, "hole_frohlich_coupling": null, "hole_polaron_binding_meV": null, "hole_polaron_mass_m_e": null, "mean_longitudinal_polar_phonon_meV": null}, "ground_state": {"method": "r²SCAN", "program": "dft", "energy_above_hull_meV_per_atom": 0, "magnetic_order": "none"}, "notes_on_the_results": {"notes": ["A vibration at Γ is imaginary, at 40i cm⁻¹, so the crystal would distort. That vibration's kinetic energy is 97% O.", "ε∞ is 2.44. What follows is for the undistorted crystal, and leaves out any vibration that stays imaginary with the long wave's own field. By the others, 1/ε∞ − 1/ε₀, as a mean over directions, is 0.247. The longitudinal polar modes that screen most lie between 35 and 123 meV. One mean stands for them only roughly. Of all this, only ε∞ counts as a value.", "Electrons, at Γ: the conductivity mass is 0.70, and α uses ⟨√m⟩² = 0.70. Summed over the polar modes, α is 3.40, and with a mean phonon of 55 meV the length √(ħ/2mω) is 10.0 Å. The polaron is bound by 196 meV, and its mass is 1.5. None of these numbers for the electrons counts as a value, since the crystal would distort.", "Holes, at Γ: the conductivity mass is 7.2, and α uses ⟨√m⟩² = 8.2, over 3 bands. Summed over the polar modes, α is 11.66, and with a mean phonon of 55 meV the length √(ħ/2mω) is 2.9 Å. The polaron is bound by 952 meV, and its mass is 2100. The bands' mixing, which is left out, would make the polaron heavier. By direction and band, the masses run from about 2.6 to 15 or more, so one mass stands for them only roughly. The polaron's binding and mass are unsure, since so strongly coupled a carrier may well trap itself and hop, which a large polaron's model doesn't describe. None of these numbers for the holes counts as a value, since the crystal would distort."]}, "run_times": {"this_property": ["r²SCAN DFPT Γ-point phonons, permittivity and Born charges with their ground state (34 atoms, 16 k-points, further k-points of its own for the field's response): 92 s on 16 vCPUs (AMD EPYC).", "r²SCAN single point with band energies (34 atoms, 16 k-points, bands at 56 k-points): 22 s on 16 vCPUs (AMD EPYC).", "Together these used 30 vCPU-minutes."]}}